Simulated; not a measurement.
{"formula": "La2Ta2O5Se2", "space_group": "I4/mmm", "property": "magnetic moments under pressure", "method": {"name": "r²SCAN, from cells of slightly less and more volume with the shape and atoms relaxed, at 0 K", "program": "dft", "known_error": "In our tests of r²SCAN on three strongly magnetic metals, the net moment's fall with pressure was within 12% of the measured one in two of them, but three times too small in YFe₂, and in 29 crystals whose d ln m/d ln V was 1 or more, another meta-GGA found no magnetic order in half, and typically differed by a factor of two in the rest."}, "notes": ["The values leave out spin–orbit coupling.", "The remaining notes are on the crystal's structure and ground state.", "Without a U, r²SCAN can turn an insulating oxide or halide with moments into a metal.", "r²SCAN can give a metal moments that are too large, or that the real one lacks, and can choose the wrong order."], "caution": "Some of these results are doubtful; see the notes after them.", "structure": {"cell": {"a": 4.086, "c": 23.465}, "sites": [["La", "4e", 0, 0, 0.3419], ["Ta", "4e", 0, 0, 0.0804], ["O", "2a", 0, 0, 0], ["O", "8g", 0, 0.5, 0.0904], ["Se", "4e", 0, 0, 0.2005]], "relaxed_in": "r²SCAN", "starting_structure": "a calculated one from the Alexandria database"}, "values": {"log_moment_slope_with_log_volume": null, "hydrostatic_bulk_modulus_GPa": 103}, "ground_state": {"method": "r²SCAN", "program": "dft", "energy_above_hull_meV_per_atom": 125, "magnetic_order": "ferromagnetic", "kind_of_order_is_decided_in_this_method": false}, "notes_on_the_results": {"notes": ["With 2% less and more volume (steps of 0.02 in ln V), and the shape and atoms relaxed, in the same magnetic order, the pressure changes by +2.31 and −1.81 GPa, which is a bulk modulus of 103 GPa. Each 1% of volume changes a by 0.20% and c by 0.59%.", "Its elastic constants give a hydrostatic bulk modulus of 96.6 GPa instead, so the modulus and any slopes are rough.", "The remaining notes are on the crystal's structure and ground state.", "The magnetic order is undecided, since the lowest states are too close to rank with confidence.", "The moments vanish in a run with spin–orbit coupling, so the magnetic order that is given may exist only without it.", "The run with spin–orbit coupling was repeated from larger moments and by direct minimisation, which found no state that keeps the moments. No other order of spins was started. On the same coarse k-mesh, a run without the coupling has 27% of the ground state's largest moment, so these runs can't show what the coupling does to the ground state's own moments. The first runs, with the coupling and without it, were on the DFT code, and the repeats on 0.2.0."]}, "run_times": {"this_property": ["r²SCAN relaxation in a fixed cell, 7 runs (11 atoms, 576 k-points, spin-polarised): from 34 s (4 steps) to 66 s (6 steps) on 16 vCPUs (Intel Xeon), summing to 5.5 min."]}}